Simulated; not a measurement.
{"material": "amorphous SiO₂/largely crystalline HfO₂ with an oxide layer of Sc, at 3.6×10¹⁴ cations/cm²", "family": "thinner and thicker dipole layers between amorphous silica and largely crystalline hafnia", "design": {"dopant": "Sc", "codopant": null, "share": 50, "cations": 4}, "added_cations_1e14_per_cm2": {"Sc": 3.63}, "method": "Learned potentials made this structure. NEP89 quenched the two films, and PET-MAD relaxed them, and then, with every mass set to 25 u, melted the middle of the stack at 5000 K, held it at 3200 K for 4.5 ps, cooled it to 1400 K in 9 ps and then to 100 K, and relaxed it. r²SCAN at 500 eV (PAW, Γ point, dipole correction) then relaxed it for up to 12 steps, towards 0.12 eV/Å. Atoms tagged 0 stayed where the potentials put them, and those tagged 2 moved as one body. The undoped stacks' and crystalline oxides' values were calculated beforehand in the DFT code, with the same PAW files. A threshold shift is the vacuum step of a blank, which is the same stack with a layer of HfO₂, less this stack's. The blank's layer has as many cations as this one. What HSE06 adds to the blank is taken from a blank with eight. No cell was tested for whether bonds still join the silica to the hafnia.", "check_against_measurements": "At this dose the method failed its check. With La, Al and Y, mean shifts from the blank were 0.165 V off, where predicting no shift gives 0.166, though the three came out in the measured order. From the stack with no layer, which wasn't the check's zero, they were 0.05 V off. The measured values were interpolated or scaled from other doses, and the other elements and quantities are unchecked at this one. Measured with Sc alone, in other stacks: −0.05 V for a whole film of its oxide, with fixed charge taken out (Adachi et al., ECS Transactions 11(4), 157, 2007).", "limits": "There is no silicon channel, gate metal or fixed charge, and the layer was put at the interface by hand. The potentials have no explicit long-range electrostatics. PET-MAD's energies favour large dipoles more than r²SCAN's do, so it probably exaggerates differences between layers. The slab's free faces can set its gap. The melt's height is fixed by an assumed volume for each oxide, which the added thickness mostly repeats.", "note": "This is one small glass. Its step scatters from glass to glass by 0.6 to 1.2 V, depending on the layer, so only the mean of many is a prediction. A state's shares are as the DFT code divides it among the atoms, and another division would give other shares.", "zero_of_the_shifts": "The blank only adds HfO₂ to HfO₂, which should shift nothing, yet its vacuum step lies 0.21 ± 0.05 V from that of the stack with no layer, for an unknown cause. So the zero of these shifts is unsure by about that much, and those from the blank were mostly more negative than the measured ones. This layer's mean shift is negative from the blank and positive from the stack with no layer, so the calculation doesn't show which way it moves a threshold.", "threshold_shift_of_all_cells_V": {"mean": -0.007, "standard_error": 0.067, "cells": 128, "mean_from_the_stack_with_no_layer": 0.206}, "r2SCAN": {"vacuum_step_hafnia_less_silica_eV": -0.476, "slab_gap_eV": 4.405, "highest_filled_state_shares": {"Si": 0.04, "O": 0.94, "Hf": 0.0, "Sc": 0.02}, "lowest_empty_state_shares": {"Si": 0.0, "O": 0.49, "Hf": 0.5, "Sc": 0.01}, "threshold_shift_V": -0.023, "largest_force_left_eV_per_angstrom": 0.232, "dopants": {"Sc": {"effective_coordination_number": 5.08, "oxygen_bond_angstrom": 2.082, "share_of_its_oxygens_on_Si": 0.8, "share_of_its_oxygens_on_Hf": 0.65}}, "Si_O_Si_bridges": 38, "oxygens_on_one_Si": 20, "O_O_bonds": 0}, "structure_from_the_learned_potentials": {"cell_angstrom": [10.5, 10.5, 29.0], "elements": "Si O O Si Si Si Si O O Si Si O Si O O O O O O Si O O Si O O O O Si O Si O Si O O O O O O Si O O O Si O Si O Si Si O Si O Si Si O O Si O O O O O O O Si O Si O O O O O O O O O O Hf O O O O O O Hf Hf O Hf Hf Hf Hf O Hf O O Hf Hf Hf O O O O O O Hf Hf O O O O O O O Hf O O Hf O O O O O Hf O Hf O O O O O O O Hf O Hf O Hf Hf O O O Hf O Hf Hf O O Sc Sc O O Sc O O Sc", "tags": "1110011111001010100011011001101010001010101110000111001010011011011101011112112112111111121112112111212211211121221112212111221212211211211122111111111111", "positions_angstrom": [[7.432, 9.415, 15.546], [4.301, 4.82, 10.788], [4.57, 0.377, 17.097], [3.596, 3.694, 6.812], [5.059, 10.08, 8.632], [6.655, 5.17, 16.589], [0.084, 3.471, 13.07], [9.202, 7.568, 13.759], [7.477, 2.085, 12.832], [0.222, 7.889, 13.474], [6.963, 6.134, 8.4], [6.933, 4.547, 8.69], [9.732, 9.614, 11.308], [4.485, 0.013, 5.422], [3.85, 7.523, 11.547], [4.47, 0.942, 7.936], [6.611, 4.466, 13.286], [0.477, 1.61, 8.079], [4.698, 9.013, 7.484], [1.615, 8.083, 7.271], [3.609, 5.477, 13.227], [10.263, 5.774, 9.567], [4.222, 6.594, 6.765], [0.224, 3.785, 11.503], [8.034, 3.812, 10.944], [10.227, 4.294, 7.421], [6.672, 10.283, 8.799], [4.556, 8.978, 11.364], [4.239, 2.174, 12.911], [5.058, 1.201, 6.419], [6.29, 3.869, 17.401], [3.952, 9.093, 6.021], [10.099, 10.432, 9.953], [4.401, 7.62, 5.484], [2.312, 8.982, 6.062], [0.42, 6.954, 7.199], [1.082, 6.56, 13.597], [8.428, 6.353, 7.697], [4.379, 3.439, 9.892], [5.656, 6.439, 7.508], [0.498, 8.766, 12.054], [4.059, 3.789, 8.36], [3.39, 1.361, 11.776], [3.471, 2.198, 10.41], [7.269, 3.29, 9.621], [4.502, 2.638, 5.968], [7.608, 0.792, 7.9], [0.862, 3.185, 7.896], [8.03, 2.126, 8.771], [7.247, 7.74, 11.1], [4.398, 9.12, 14.753], [0.806, 4.82, 10.397], [9.959, 5.845, 7.938], [2.048, 3.235, 6.796], [8.626, 8.541, 10.895], [10.395, 0.1, 8.333], [6.825, 7.097, 9.676], [1.39, 3.783, 9.323], [3.802, 5.15, 6.164], [4.228, 9.607, 9.91], [4.136, 10.341, 12.256], [8.996, 0.065, 7.471], [6.732, 0.015, 14.582], [3.432, 5.921, 11.658], [0.916, 9.347, 8.072], [7.746, 3.623, 12.532], [5.83, 2.744, 10.088], [6.136, 8.858, 11.541], [6.688, 1.162, 6.584], [1.932, 5.775, 11.056], [2.917, 7.122, 7.68], [7.243, 6.627, 12.212], [1.148, 3.885, 19.069], [9.299, 5.54, 18.586], [9.293, 7.65, 19.86], [6.755, 0.285, 23.578], [8.399, 7.394, 18.08], [2.839, 2.238, 17.209], [8.685, 6.062, 21.938], [8.19, 5.14, 16.036], [3.342, 3.877, 15.42], [9.949, 4.021, 21.197], [5.353, 2.238, 15.263], [8.529, 0.948, 17.559], [9.54, 4.018, 17.19], [6.619, 6.423, 17.652], [2.16, 5.478, 14.852], [5.022, 6.795, 19.121], [0.28, 2.449, 20.185], [5.283, 5.862, 22.448], [9.388, 2.456, 18.6], [5.54, 2.427, 20.803], [3.056, 6.803, 15.93], [3.596, 9.453, 22.406], [1.727, 2.47, 15.552], [10.36, 5.891, 20.574], [7.622, 7.64, 21.232], [4.325, 2.644, 19.273], [9.674, 7.663, 16.703], [0.684, 4.269, 16.16], [6.667, 4.863, 23.422], [1.484, 3.81, 13.756], [0.387, 7.563, 21.702], [5.515, 9.904, 22.388], [2.584, 0.316, 17.917], [6.806, 8.363, 19.464], [7.429, 2.728, 21.488], [6.229, 6.136, 20.653], [9.607, 9.905, 18.495], [3.893, 5.283, 18.713], [2.007, 2.525, 21.323], [3.741, 7.707, 20.24], [2.759, 0.597, 21.15], [6.081, 7.932, 22.558], [3.881, 10.422, 19.572], [5.721, 10.015, 18.691], [6.651, 1.346, 18.29], [6.401, 0.317, 20.771], [4.641, 4.149, 21.425], [4.809, 8.325, 17.73], [3.529, 6.593, 22.95], [2.893, 4.187, 20.026], [0.819, 9.002, 14.566], [4.645, 0.542, 14.356], [8.564, 9.319, 21.849], [9.908, 0.853, 21.293], [6.955, 7.914, 15.206], [8.92, 2.449, 23.527], [7.198, 9.555, 17.173], [1.856, 5.688, 20.915], [4.476, 1.339, 21.974], [0.272, 9.304, 16.525], [10.476, 1.995, 13.87], [8.197, 0.978, 22.408], [9.44, 0.074, 12.589], [10.201, 9.442, 20.596], [8.322, 4.104, 22.623], [8.71, 2.325, 16.108], [1.417, 0.813, 19.47], [0.769, 0.842, 16.592], [2.479, 7.72, 21.706], [1.474, 9.652, 21.454], [4.903, 2.424, 17.232], [4.803, 7.618, 15.867], [1.89, 9.031, 17.542], [8.938, 10.137, 15.609], [0.965, 0.202, 13.351], [4.824, 3.865, 14.012], [1.856, 0.98, 11.872], [5.668, 5.64, 15.383], [7.746, 6.286, 14.027], [2.613, 0.912, 14.587], [9.112, 4.165, 13.368], [8.511, 1.204, 14.158]]}, "structure_after_r2SCAN": {"cell_angstrom": [10.5, 10.5, 29.0], "elements": "Si O O Si Si Si Si O O Si Si O Si O O O O O O Si O O Si O O O O Si O Si O Si O O O O O O Si O O O Si O Si O Si Si O Si O Si Si O O Si O O O O O O O Si O Si O O O O O O O O O O Hf O O O O O O Hf Hf O Hf Hf Hf Hf O Hf O O Hf Hf Hf O O O O O O Hf Hf O O O O O O O Hf O O Hf O O O O O Hf O Hf O O O O O O O Hf O Hf O Hf Hf O O O Hf O Hf Hf O O Sc Sc O O Sc O O Sc", "tags": "1110011111001010100011011001101010001010101110000111001010011011011101011112112112111111121112112111212211211121221112212111221212211211211122111111111111", "positions_angstrom": [[7.121, 9.438, 15.411], [4.245, 4.79, 10.812], [4.065, 0.59, 16.978], [3.596, 3.694, 6.812], [5.059, 10.08, 8.632], [6.365, 5.231, 16.624], [-0.069, 3.511, 13.039], [9.132, 7.486, 13.761], [7.343, 2.131, 12.769], [0.12, 7.894, 13.452], [6.963, 6.134, 8.4], [6.933, 4.547, 8.69], [9.632, 9.627, 11.283], [4.485, 0.013, 5.422], [3.797, 7.496, 11.572], [4.47, 0.942, 7.936], [6.463, 4.488, 13.232], [0.477, 1.61, 8.079], [4.698, 9.013, 7.484], [1.615, 8.083, 7.271], [3.481, 5.417, 13.246], [10.245, 5.778, 9.56], [4.222, 6.594, 6.765], [0.139, 3.808, 11.483], [7.989, 3.838, 10.922], [10.227, 4.294, 7.421], [6.672, 10.283, 8.799], [4.489, 8.969, 11.388], [4.088, 2.142, 12.981], [5.058, 1.201, 6.419], [5.78, 4.041, 17.486], [3.952, 9.093, 6.021], [10.063, 10.431, 9.941], [4.401, 7.62, 5.484], [2.312, 8.982, 6.062], [0.42, 6.954, 7.199], [1.072, 6.635, 13.598], [8.428, 6.353, 7.697], [4.343, 3.419, 9.901], [5.656, 6.439, 7.508], [0.386, 8.781, 12.043], [4.059, 3.789, 8.36], [3.301, 1.331, 11.801], [3.455, 2.169, 10.436], [7.242, 3.283, 9.606], [4.502, 2.638, 5.968], [7.608, 0.792, 7.9], [0.862, 3.185, 7.896], [8.03, 2.126, 8.771], [7.176, 7.734, 11.095], [4.171, 9.149, 14.799], [0.772, 4.817, 10.386], [9.959, 5.845, 7.938], [2.048, 3.235, 6.796], [8.537, 8.556, 10.859], [10.395, 0.1, 8.333], [6.774, 7.102, 9.664], [1.39, 3.783, 9.323], [3.802, 5.15, 6.164], [4.235, 9.594, 9.913], [3.988, 10.302, 12.272], [8.996, 0.065, 7.471], [6.451, 0.099, 14.512], [3.372, 5.895, 11.68], [0.916, 9.347, 8.072], [7.62, 3.669, 12.49], [5.805, 2.737, 10.072], [6.068, 8.833, 11.584], [6.688, 1.162, 6.584], [1.88, 5.767, 11.063], [2.917, 7.122, 7.68], [7.223, 6.597, 12.177], [0.574, 3.991, 18.983], [8.92, 5.702, 18.58], [8.728, 7.758, 19.856], [6.211, 0.391, 23.531], [7.928, 7.778, 18.02], [2.235, 2.376, 17.29], [8.14, 6.168, 21.89], [7.904, 5.109, 16.126], [3.171, 3.819, 15.541], [9.405, 4.127, 21.149], [5.188, 2.316, 15.323], [8.126, 1.055, 17.459], [9.358, 4.179, 17.32], [6.22, 6.614, 17.537], [2.011, 5.479, 14.876], [4.502, 6.923, 19.063], [-0.258, 2.535, 20.19], [4.738, 5.968, 22.4], [8.942, 2.526, 18.555], [4.996, 2.539, 20.762], [2.959, 6.744, 15.965], [3.051, 9.559, 22.358], [1.314, 2.499, 15.538], [9.799, 5.999, 20.529], [7.077, 7.746, 21.184], [3.855, 2.753, 19.199], [9.278, 7.699, 16.678], [0.427, 4.402, 16.111], [6.123, 4.969, 23.374], [1.314, 3.832, 13.776], [-0.157, 7.669, 21.654], [4.971, 10.01, 22.34], [2.1, 0.399, 17.89], [6.263, 8.521, 19.442], [6.884, 2.834, 21.441], [5.682, 6.25, 20.593], [9.045, 9.866, 18.435], [3.362, 5.392, 18.68], [1.462, 2.631, 21.275], [3.224, 7.787, 20.201], [2.215, 0.703, 21.103], [5.536, 8.038, 22.51], [3.392, 10.548, 19.516], [5.236, 10.172, 18.612], [6.292, 1.352, 18.164], [5.856, 0.423, 20.723], [4.096, 4.255, 21.377], [4.346, 8.466, 17.69], [2.984, 6.699, 22.902], [2.36, 4.31, 19.974], [0.632, 9.04, 14.551], [4.37, 0.601, 14.531], [8.019, 9.425, 21.802], [9.363, 0.959, 21.246], [6.728, 7.938, 14.993], [8.375, 2.555, 23.48], [6.763, 9.478, 17.031], [1.311, 5.794, 20.868], [3.931, 1.445, 21.927], [-0.089, 9.293, 16.439], [10.277, 2.039, 13.827], [7.653, 1.084, 22.361], [9.302, 0.087, 12.553], [9.659, 9.518, 20.578], [7.777, 4.21, 22.575], [8.476, 2.344, 16.008], [0.89, 0.915, 19.424], [0.386, 0.824, 16.5], [1.934, 7.827, 21.658], [0.929, 9.758, 21.406], [4.286, 2.733, 17.096], [4.658, 7.656, 15.879], [1.406, 9.078, 17.638], [8.618, 10.129, 15.542], [0.804, 0.244, 13.319], [4.733, 3.858, 14.022], [1.747, 1.012, 11.869], [5.473, 5.634, 15.319], [7.613, 6.266, 14.027], [2.331, 1.004, 14.621], [8.975, 4.228, 13.336], [8.304, 1.238, 14.134]]}, "run_times": ["melt and quench of 2 cells with the learned potential PET-MAD, 64 runs (154 atoms): 1,883 to 4,346 s each on 4 vCPUs (AMD EPYC, Intel Xeon).", "r²SCAN relaxation, 128 runs (154 atoms): 101 to 874 s each on 16 vCPUs (AMD EPYC, Intel Xeon).", "HSE06 single point, 4 runs (154 atoms): 328 to 434 s each on 16 vCPUs (AMD EPYC)."]}